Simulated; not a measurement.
{"formula": "RhAs2O6", "space_group": "C2/m", "property": "relaxed structure and formation energy", "method": {"name": "r²SCAN", "program": "dft", "known_error": "On oxides and halides in our tests, it missed measured formation enthalpies by 0.07 eV per atom and volumes by 1% on average. Its competing phases and elements may have used any of our builds. Put on one zero, their energies agreed within 0.13 meV per atom in nine of ten, but about one magnetic run in fifty ended in another state."}, "notes": ["The hull is built from a list of measured and predicted phases of these elements, in the same method. Most of those were relaxed by a learned potential and then loosely by DFT, which in a few left the potential's cell as it was.", "In our tests the cohesive energies of 22 transition metals missed by 0.4 eV per atom on average, and a compound carries its elements' errors in proportion.", "A label such as O1 counts that element's sites, in the structure's order.", "The formation energy is relative to fcc Rh, black As (not its usual form) and O₂ molecules.", "Its gap is called direct or indirect in the zone of the magnetic cell, which is twice as large as the crystal's primitive cell and folds its bands.", "The calculation leaves out spin–orbit coupling, which is strong on Rh, and can change or remove the moments, and with them the order and any gap.", "r²SCAN can choose the wrong magnetic order, or give one to a crystal that really has none."], "caution": "Some of these results are doubtful; see the notes after them.", "values": {"formation_energy_eV_per_atom": -1.095, "energy_above_hull_meV_per_atom": 62, "cohesive_energy_eV_per_atom": 4.23, "band_gap_eV": 0.82, "gap_is_direct": false, "least_direct_gap_eV": 1.11, "density_g_per_cm3": 6.25, "volume_Å3_per_atom": 10.29, "magnetic_order": "antiferromagnetic", "kind_of_order_is_decided_in_this_method": true, "net_moment_μB_per_formula_unit": 0.0, "dimensions_of_bonding": 3, "is_polar": false, "nearest_neighbours_Å": {"As–O": 1.81, "Rh–O": 2.1}, "neighbours": {"Rh": "6 O (4 at 2.10 and 2 at 2.40 Å) [RhO₆ octahedron, uneven bonds]", "As": "6 O (2 at 1.81 and 4 at 1.85 Å) [AsO₆ octahedron, angles 80 to 96°]", "O1": "2 As at 1.81 Å (98° apart) and 1 Rh at 2.40 Å", "O2": "2 As at 1.85 Å (100° apart) and 1 Rh at 2.10 Å"}, "lowest_mixture_of_other_formulas": [{"formula": "RhAsO4", "space_group": "Fdd2", "share_of_atoms": 0.667, "formation_energy_eV_per_atom": -1.116, "structure_is_from": "our own calculations"}, {"formula": "AsO2", "space_group": "Pnma", "share_of_atoms": 0.333, "formation_energy_eV_per_atom": -1.238, "structure_is_from": "the Materials Project"}], "energy_above_that_mixture_meV_per_atom": 62}, "structure": {"cell": {"a": 4.927, "b": 8.241, "c": 4.582, "beta": 95.34}, "sites": [["Rh", "2a", 0, 0, 0], ["As", "4h", 0, 0.3344, 0.5], ["O", "4i", 0.3871, 0, 0.7195], ["O", "8j", 0.1679, 0.1838, 0.2774]], "relaxed_in": "r²SCAN", "before_relaxation": {"source": "a calculated one from the Open Quantum Materials Database", "space_group": "P-31m", "cell": {"a": 4.892, "c": 4.47}, "sites": [["Rh", "1a", 0, 0, 0], ["As", "2d", "1/3", "2/3", 0.5], ["O", "6k", 0.3627, 0, 0.2707]]}}, "notes_on_the_results": {"notes": ["A learned potential took the first steps in at least one of the crystal's relaxations, and DFT finished the one that gave this structure. No distortion of lower symmetry was looked for, except any that an order of spins or orbitals brings, so the crystal may be unstable against one.", "The crystal's relaxation began in space group P-31m with 9 atoms in the primitive cell, and didn't keep that symmetry.", "Through its 6 O, Rh shares corners with 12 As. Through its 6 O, As shares edges with 3 As, and corners with 6 Rh.", "Another structure of this formula, one built by analogy with a form of CoAs₂O₆, in space group P-31m, lies 16 meV per atom above the crystal.", "Against the structure on which the magnetic orders were first compared, the lowest one's relaxation strains the crystal by up to 5.9% and shifts atoms by up to 0.10 Å.", "Without a U, the gap in r²SCAN of a compound with moments on an open d shell can be several times too narrow.", "The search for the ground state also went on from the structure and moments of another calculation of this crystal, which had ended lower than its usual starts, and whose times aren't counted here."]}, "run_times": {"relaxation_and_ground_state": ["The learned potential PET-MAD, first guess at the structure, which DFT may not use (9 atoms): 12 s on 4 vCPUs (AMD EPYC).", "r²SCAN single point, 7 runs: from 6 s (9 atoms, 324 k-points, light settings) to 12 s (9 atoms, 384 k-points, spin-polarised, light settings) on 4 vCPUs (AMD EPYC), summing to 66 s.", "r²SCAN single point, 9 runs (spin-polarised): from 8 s (18 atoms, 192 k-points, light settings) to 71 s (36 atoms, 384 k-points) on 16 vCPUs (AMD EPYC), summing to 3.0 min.", "r²SCAN relaxation, 4 runs (spin-polarised): from 10 s (9 atoms, 576 k-points, 7 steps) to 2.5 min (36 atoms, 384 k-points, 5 steps) on 16 vCPUs (AMD EPYC), summing to 4.2 min.", "r²SCAN single point, 4 runs (18 atoms, 245 k-points, spin-polarised): 54 s to 15 min each on 4 vCPUs (Intel Xeon), summing to 29 min.", "r²SCAN relaxation, 2 runs (18 atoms, 108 k-points, spin-polarised): 34 s (4 steps) and 98 s (6 steps) on 4 vCPUs (Intel Xeon).", "r²SCAN single point with band energies, 3 runs (18 atoms, 245 k-points, spin-polarised): from 83 s (bands at 206 k-points) to 3.4 min (bands at 36 k-points) on 4 vCPUs (Intel Xeon), summing to 6.3 min.", "Together these used 4.5 vCPU-hours."]}}